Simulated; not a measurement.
{"property": "adsorption energy", "adsorbate": "SiH3(NiPr2)", "adsorbate_name": "(diisopropylamino)silane", "adsorbate_formula": "C6H17NSi", "surface": "bare Ru(0001)", "series": ["Adsorption of the monoaminosilanes on bare Ru(0001), changing the amino group", "Adsorption of SiH3(NiPr2) on the close-packed faces of bare metals, changing the metal", "Adsorption of SiH3(NiPr2) on the metals, nitrides and oxides that meet in selective deposition, changing the surface", "Adsorption of SiH3(NiPr2) on Ru(0001), changing how the surface is ended"], "definition": "The energy of the slab with one adsorbate, less those of the relaxed clean slab and the free adsorbate, so that a negative one means binding. It has no zero-point, thermal or spin–orbit term.", "method": "Plane-wave PAW DFT, with a dipole correction and Gaussian smearing of 0.2 eV, extrapolated to none. r²SCAN+rVV10 relaxed the slabs at a cutoff of 570 eV with a shifted 2×2 mesh, and their energies are single points with a shifted 3×3 mesh. rev-vdW-DF2 and vdW-DF2 each relaxed the lowest structure and its references again, with no search of its own (so a looser form may be lower in it) and with the slab scaled to its own lattice, at 510 eV (570 for vdW-DF2). The free adsorbate is in a box, at Γ with 0.01 eV of smearing, relaxed from a conformer that the learned potential OrbMol chose. The DFT code's cutoffs are the middle of a smooth edge, and its single points have its search for lower electronic states. The slab's runs have no spin.", "slab": "The slab was cut from the bulk crystal, with 4 atomic layers. The lowest 2 are held at the bulk's places. Its cell has 64 Ru, and one adsorbate on one side, which is 0.99 per nm².", "search": "The learned potential PET-MAD with D3 and another learned potential proposed poses from 240 starts and 48 further moves. DFT took a few steps in 11 trials, and went on to relax 4. The search was for the whole molecule, and didn't look for its reactions, whose products may lie much lower. Starts were put in contact, so a barrier may lie between the gas and a structure here.", "known_errors": "Against 16 measured energies of NH₃ and small organic molecules on Cu, Ag, Au and Pt, r²SCAN+rVV10 failed our check. It missed them by 0.22 eV on average (31% of their mean), always binding too strongly, and changes between like cases by 0.22 eV (42%). The other methods' errors in the energies were 11% in rev-vdW-DF2, 34% in vdW-DF2 and 55% in RPBE (4 cases). None of those adsorbates had Si. Against the RPA on its own structures, on Cu, Ru, Mo and TiN, r²SCAN+rVV10 bound molecules more strongly by 0.42 eV on average (44%, in 38 cases), and atoms and radicals by 0.45 eV (12%, in 17). rev-vdW-DF2 did so by 21% and 13%. In 70 random cases, two searches that were at least as thorough as this one differed by over 0.05 eV in five (by up to 1.2 eV, or about 50%), and in a sixth only one of them found a minimum with the molecule whole. So a lower structure is missed in a few per cent or more. In 25 cases, 1.3 to 2 times the area moved the energy by 0.02 eV on average (1%), and 0.19 at most. On ten metallic faces two more held layers moved CO's and O's energies by 0.06 eV on average (2%), and by 0.13 at most.", "adsorption_energy_eV": {"r²SCAN+rVV10": -1.07, "rev-vdW-DF2": -0.85, "vdW-DF2": -0.58}, "agreement": "The 3 functionals agree on the sign. They span 0.49 eV, or 46% of r²SCAN+rVV10's value.", "lower_product_from_another_start": {"about": "So in r²SCAN+rVV10 the whole adsorbate is at best metastable. The barrier to this wasn't calculated and may be high, and other products may lie lower.", "binding": "It is split into C6H14NSi (bonded to the surface's Ru) and 3 × H (bonded to the surface's Ru). Within the adsorbate 3 Si–H bonds opened.", "energy_from_the_same_zero_eV": {"r²SCAN+rVV10": -4.65, "rev-vdW-DF2": -4.2, "vdW-DF2": -2.52}}, "log10_of_the_desorption_rate_per_s": {"about": "Only an estimate, which takes the binding energy for the barrier. Its prefactor of 1e16 per second is assumed, and could be off by two or three powers of ten. Each 0.1 eV of error in the energy is about another, and r²SCAN+rVV10 mostly binds too strongly, so the true rate is probably higher, and may lie outside the range. A reaction may come first.", "150 °C": {"r²SCAN+rVV10": 3, "range_over_the_functionals": [3, 9]}, "300 °C": {"r²SCAN+rVV10": 7, "range_over_the_functionals": [7, 11]}}, "in_r²SCAN+rVV10": {"geometry": {"about": "A bond here is a distance within 0.4 Å of the sum of two covalent radii, or 0.3 Å with H.", "binding": "1 of its H is bonded to 1 Ru of the surface.", "bonds_to_the_surface": {"adsorbate H (which had bonds to 1 C) to surface Ru": {"ang": [1.97], "bond_index_ICOBI": [0.1]}}, "height_of_its_lowest_C_over_the_outermost_Ru_ang": 3.12, "its_most_changed_bonds_free_and_adsorbed_ang": {"C–H": [[1.094, 1.167], [1.096, 1.118], [1.09, 1.096], [1.092, 1.098]], "C–N": [[1.471, 1.439], [1.469, 1.477]], "Si–N": [[1.715, 1.744]]}, "largest_move_in_the_slab_but_for_H_ang": {"Ru": 0.02}, "shortest_distance_to_its_periodic_images_ang": 4.67}, "parts_of_the_energy_eV": {"straining_the_slab": 0.02, "straining_the_adsorbate": 0.24, "between_its_periodic_images_without_the_slab": -0.01, "joining_the_two_in_those_shapes": -1.32}, "rVV10's_term_within_the_whole_eV": -0.73, "bader_charges_e": {"net_on_the_adsorbate's_atoms": 0.05, "at_its_closest_bonds_before_and_after": {"adsorbate H (which had bonds to 1 C)": [-0.02, -0.09], "surface Ru": [-0.06, -0.03]}}, "dipole_of_the_free_adsorbate_debye": 1.41, "work_function_clean_and_covered_eV": [5.15, 4.25], "d_band_centre_of_the_clean_site_from_the_fermi_level_eV": {"Ru": -1.59}, "other_relaxed_structures": [{"binding": "Its H is near enough to the surface's Ru for a long or partial bond.", "closest_bonds": ["adsorbate H (which had bonds to 1 C) to surface Ru, 2.16 Å"], "energy_from_the_same_zero_eV": -0.96}], "structure": {"about": "In Å, from the slab's nearest atom, with z along the outward normal.", "cell_ang": [[10.788, 0.0, 0.0], [-5.394, 9.343, 0.0], [0.0, 0.0, 27.0]], "adsorbate": ["Si 1.62 1.52 4.62", "H 2.79 1.76 3.73", "H 1.92 0.37 5.49", "H 1.42 2.71 5.48", "C 0.06 3.69 3.20", "C -0.72 2.39 3.36", "C -1.91 2.62 4.29", "N 0.13 1.25 3.75", "C -0.17 0.00 3.11", "C 0.79 -1.12 3.45", "C -1.61 -0.47 3.27", "H 0.30 4.15 4.16", "H 0.99 3.55 2.63", "H -0.56 4.41 2.64", "H -1.12 2.13 2.35", "H -1.55 2.93 5.27", "H -2.53 1.73 4.41", "H -2.54 3.42 3.89", "H -0.03 0.18 1.96", "H 0.69 -1.41 4.50", "H 1.83 -0.84 3.26", "H 0.57 -1.99 2.83", "H -2.33 0.24 2.83", "H -1.75 -1.42 2.75", "H -1.85 -0.60 4.32"], "nearest_atoms_of_the_slab": ["Ru 0.00 0.00 0.00", "Ru -1.37 2.34 -0.01", "Ru -0.01 4.67 -0.01", "Ru -2.72 0.00 -0.02", "Ru 1.36 2.34 -0.03", "Ru -1.36 -2.36 -0.02", "Ru 1.35 -2.35 -0.02", "Ru 2.70 4.67 -0.02", "Ru 2.70 0.00 -0.02", "Ru -2.71 4.67 -0.02", "Ru -4.05 -2.34 -0.02", "Ru -4.05 2.33 -0.02", "Ru -1.36 7.01 -0.02"]}}, "as_the_other_functionals_relaxed_it": {"rev-vdW-DF2": {"lattice_longer_by_percent": 0.5, "bond_from_its_H_to_Ru_ang": 2.01}, "vdW-DF2": {"lattice_longer_by_percent": 3.6, "binding": "Its H is near enough to the surface's Ru for a long or partial bond.", "distance_from_its_H_to_Ru_ang": 2.39}}, "orbital_levels_from_the_vacuum_eV": {"about": "An empty level within 1.2 eV of the vacuum is left out.", "r²SCAN+rVV10": {"free_adsorbate": {"highest_filled": -5.15}}}, "runs_below": "They are those on the slab with its adsorbate, and any that ran out of memory. The references' had like inputs, and are left out with their warnings. The first steps were stopped after six on purpose, which the DFT code can call a failure.", "run_times": ["relaxations with a learned potential, and not DFT (89 atoms): 34 s on one shared H100.", "search for poses with the learned potential PET-MAD-S 1.6.0 and D3 (89 atoms): 1,187 s on 16 vCPUs (Intel Xeon).", "r²SCAN+rVV10 first steps from several poses in the DFT code, 3 runs (89 atoms): 990 to 1,333 s each on 8 vCPUs (AMD EPYC).", "r²SCAN+rVV10 relaxation, 4 runs (89 atoms): 69 to 809 s each on 8 vCPUs (AMD EPYC, Intel Xeon).", "r²SCAN+rVV10 single point, 3 runs (89 atoms): 265 to 891 s each on 8 vCPUs (AMD EPYC, Intel Xeon).", "rev-vdW-DF2 relaxation, 2 runs (89 atoms): 319 to 424 s each on 8 vCPUs (AMD EPYC).", "rev-vdW-DF2 single point, 2 runs (89 atoms): 78 to 109 s each on 8 vCPUs (AMD EPYC).", "vdW-DF2 relaxation, 2 runs (89 atoms): 354 to 478 s each on 8 vCPUs (AMD EPYC).", "vdW-DF2 single point, 2 runs (89 atoms): 146 to 162 s each on 8 vCPUs (AMD EPYC)."]}